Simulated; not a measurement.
{"formula": "Ba4SnP", "space_group": "P4/mmm", "property": "optical response and colour of a metal", "method": {"name": "r²SCAN", "program": "dft", "known_error": "In our tests on 21 metals, its reflectance near 633 nm missed the measured one by 4 percentage points in the median, but by 19 to 28 in copper, TiN and AuAl₂, and in an earlier test by 38 in VN."}, "notes": ["The spectrum is that of independent particles, without local fields or spin–orbit coupling. The free electrons' damping isn't calculated, but taken as 0.1 eV. The transitions between bands are smeared by 0.1 eV, and their lifetimes, which would smooth peaks and dips, are left out.", "A reflectance is a flat surface's at normal incidence, and the colour is that of its mirror reflection in daylight. They and ε are means over polarisations. The film is free-standing and has that mean ε, and the sunlight is AM1.5G. The sphere is far smaller than the wavelength, and a value for a range is a mean over photon energy.", "These are the figures of the magnetic order that is given, and can change much with that order. The plasma energy and colour can be far off if the moments are false.", "The lowest plasmon is taken as the first energy at which ε₁ rises through zero with an ε₂ under 2, or under 5 if that zero is sharp. The strongest peak of energy loss can lie far higher. Over 8 eV ε₁ often grazes zero, so the plasmon can be many eV wide, and another zero could have counted. Its energy hasn't been tested against measurement."], "caution": "The crystal's structure or ground state is in some doubt; see the notes after the results.", "structure": {"cell": {"a": 5.671, "c": 8.057}, "sites": [["Ba", "4i", 0, 0.5, 0.2682], ["Sn", "1a", 0, 0, 0], ["P", "1d", 0.5, 0.5, 0.5]], "relaxed_in": "r²SCAN", "starting_structure": "a guess, made by putting other elements into a known structure and scaling its cell"}, "values": {"unscreened_plasma_energy_of_free_electrons_eV": 1.54, "least_unscreened_plasma_energy_over_polarisations_eV": 1.42, "polarisation_of_plasmon_and_onset": "along c", "lowest_plasmon_eV": 8.7, "interband_onset_eV": 0.45, "reflectance_percent": {"450 nm": 36, "550 nm": 33, "633 nm": 31, "650 nm": 31}, "permittivity_at_633_nm": {"ε1": 7.8, "ε2": 7.1}, "interband_ε2": {"0.5 eV": 2.4, "0.75 eV": 7.0, "1 eV": 3.7, "1.25 eV": 5.4, "1.5 eV": 7.4, "2 eV": 7.2, "3 eV": 10, "5 eV": 5.2}, "colour_CIELAB": {"L*": 64, "a*": 1, "b*": -4, "C*": 4}, "sunlight_absorbed_by_an_opaque_piece_percent": 68, "daylight_through_a_10_nm_film_percent": 45, "width_of_hyperbolic_range_eV": 0.0, "absorption_of_a_small_sphere_in_water_um2_per_um3": {"400 to 700 nm": 13, "700 to 1350 nm": 4.4}, "mean_interband_ε2_from_800_to_2500_nm": 5.4}, "ground_state": {"method": "r²SCAN", "program": "dft", "energy_above_hull_meV_per_atom": 32, "magnetic_order": "ferromagnetic", "kind_of_order_is_decided_in_this_method": false}, "notes_on_the_results": {"notes": ["The free electrons' plasma energy is 1.54 eV (1.4 across c and 1.8 along c). The plasmon is given for light polarised along c, where the crystal conducts best. That polarisation's ε₁ first rises through zero at 0.46 eV, but with an ε₂ of 4.1 that is too damped to count as a plasmon. With such a loss a zero counts only if its width is under a fifth of its energy, and this one's width is 0.12 eV, which depends on the assumed damping. The lowest zero that is sharp, or has little loss, is the plasmon at 8.70 eV.", "Up to 8 eV, the mean ε₂ of the transitions between bands has local peaks of 7.1 at 0.8 eV and 11 at 3.1 eV. For light polarised along c, the ε₂ of the transitions between bands first reaches 1 at 0.45 eV. A clear window, in which it stays under 1 just above the plasmon, is looked for only where the plasmon lies under 5 eV.", "The absorption of a small sphere of it in water has no strong, clear peak between 0.5 and 5 eV, but rises to 79 μm² per μm³ by 5 eV. The sphere's plasmon needs ε₁ near −3.5 and a small ε₂.", "From 3.56 eV to 4.60 eV, ε₁ is negative for one polarisation and positive for another, and that is the widest of several such stretches. But to count as hyperbolic it has to be larger in size than ε₂ in both, and no such range is 0.05 eV wide. Within that stretch it comes nearest at 3.88 eV, where ε is 1.2 + 7.7i across c and −1.3 + 8.9i along c.", "The remaining notes are on the crystal's structure and ground state.", "The magnetic order is undecided, since a rougher run with opposed spins, which are slight within the atomic spheres, ended near or below parallel spins and wasn't followed up. DFT often gives a metal weak moments that the real one lacks, so this one's may not be real."]}, "run_times": {"this_property": ["r²SCAN single point with independent-particle optics (6 atoms, 360 k-points, 180-point k-mesh for the optics, 119 bands, k·p interpolation between the k-points, spin-polarised): 99 s on 4 vCPUs (AMD EPYC)."]}}